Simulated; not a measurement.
{"formula": "Zn3V2O8", "space_group": "Cmce", "property": "spin–orbit splittings at the band edges", "method": {"name": "r²SCAN with spin–orbit coupling", "program": "dft", "known_error": "In our tests on 11 semiconductors with no atom heavier than tellurium, r²SCAN's split-off energies were typically 5% under the measured ones (in Carrier and Wei, arXiv:cond-mat/0403409), while its gaps are usually too narrow, and its spin splittings have had only one test against measurement (Sakano et al., arXiv:1205.3005)."}, "notes": ["The bands, and so the gap, were made self-consistent with spin–orbit coupling, with no atom moved.", "The crystal has an inversion, which with time reversal keeps every level twofold, so no band's spins are split.", "Coordinates of k are in the reciprocal axes of the conventional cell.", "The remaining notes are on the crystal's structure and ground state.", "In our tests on thirteen oxides of pentavalent V, the gap in r²SCAN was from 13% narrower than the measured one to 30% wider, and more often wider."], "structure": {"cell": {"a": 6.052, "b": 11.54, "c": 8.243}, "sites": [["Zn", "4a", 0, 0, 0], ["Zn", "8e", 0.25, 0.1361, 0.25], ["V", "8f", 0, 0.1223, 0.6202], ["O", "8f", 0, 0.0005, 0.7547], ["O", "8f", 0, 0.2501, 0.2277], ["O", "16g", 0.2284, 0.1183, 0.5011]], "relaxed_in": "r²SCAN", "starting_structure": "a calculated one from the Materials Project"}, "values": {"r²SCAN_gap_without_the_coupling_eV": 3.06, "r²SCAN_gap_with_the_coupling_eV": 3.06, "valence_top_at": "zone-boundary point k = (0, 1, 0)", "conduction_bottom_at": "near k = (0.25, 0.48, 0)", "valence_spin_splitting_meV": 0, "valence_spin_splitting_coefficient_α_eV_Å": 0, "conduction_spin_splitting_meV": 0, "conduction_spin_splitting_coefficient_α_eV_Å": 0}, "measured": ["Measured: band gap 2.96 eV (powder, UV-vis absorption edge with integrating sphere)."], "ground_state": {"method": "r²SCAN", "program": "dft", "energy_above_hull_meV_per_atom": 0, "magnetic_order": "none"}, "notes_on_the_results": {"notes": ["Without the coupling, neither edge is a threefold level that lies clear of the other bands, so no split-off energy is given."]}, "run_times": {"this_property": ["r²SCAN+SOC single point with band energies (26 atoms, 45 k-points, with a search for the band edges): 5.8 min on 16 vCPUs (AMD EPYC)."]}}